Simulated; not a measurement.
{"formula": "Sc3Zn2Sn", "space_group": "Cmmm", "property": "Bader charges", "method": {"name": "r²SCAN, with Bader's analysis of the density", "program": "our DFT code", "known_error": "In our tests on over 100 crystals, our DFT code's and VASP's mean charges of an element differed by 0.01 e in the median, and by about 0.3 e at most, in perchlorates, where our DFT code's match a calculation with all the electrons."}, "notes": ["A Bader charge is not an oxidation state: in a salt it's usually smaller, and in an alloy it also counts how the atoms share the space.", "Our own script averages the atoms' charges, and gives any maximum of the density on a bond between two like atoms of a non-metal or metalloid to those atoms.", "Electrons between the atoms, as in an electride, count as an atom's unless the density has a maximum there.", "The values leave out spin–orbit coupling."], "structure": {"cell": {"a": 4.785, "b": 14.376, "c": 3.458}, "sites": [["Sc", "2a", 0, 0, 0], ["Sc", "4i", 0, 0.3268, 0], ["Zn", "4j", 0, 0.172, 0.5], ["Sn", "2c", 0.5, 0, 0.5]], "relaxed_in": "r²SCAN", "starting_structure": "a calculated one from the Alexandria database"}, "values": {"mean_charges_e": {"Sc": 1.38, "Zn": -1.26, "Sn": -1.63}, "mean_basin_volumes_Å3": {"Sc": 12.7, "Zn": 24.4, "Sn": 32.2}}, "ground_state": {"method": "r²SCAN", "program": "our DFT code", "energy_above_hull_meV_per_atom": 91, "magnetic_order": "none"}, "run_times": {"this_property": ["Our DFT code, r²SCAN single point with Bader charges (6 atoms, 756 k-points): 27 s on 4 vCPUs (AMD EPYC)."]}}